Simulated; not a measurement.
{"formula": "Au3Sn2Si", "space_group": "C2/c", "property": "optical response and colour of a metal", "method": {"name": "r²SCAN", "program": "dft", "known_error": "In our tests on 21 metals, its reflectance near 633 nm missed the measured one by 4 percentage points in the median, but by 19 to 28 in copper, TiN and AuAl₂, and in an earlier test by 38 in VN."}, "notes": ["The spectrum is that of independent particles, without local fields or spin–orbit coupling. The free electrons' damping isn't calculated, but taken as 0.1 eV. The transitions between bands are smeared by 0.1 eV, and their lifetimes, which would smooth peaks and dips, are left out.", "A reflectance is a flat surface's at normal incidence, and the colour is that of its mirror reflection in daylight. They and ε are means over polarisations. The film is free-standing and has that mean ε, and the sunlight is AM1.5G. The sphere is far smaller than the wavelength, and a value for a range is a mean over photon energy. The dip is the lowest clear local minimum from 390 to 750 nm, and its place is only rough.", "r²SCAN puts the filled d bands of Au too high, so any transitions from them begin too low, in a true metal by some tenths of an eV.", "The lowest plasmon is taken as the first energy at which ε₁ rises through zero with an ε₂ under 2, or under 5 if that zero is sharp. The strongest peak of energy loss can lie far higher. Over 8 eV ε₁ often grazes zero, so the plasmon can be many eV wide, and another zero could have counted. Its energy hasn't been tested against measurement."], "structure": {"cell": {"a": 10.906, "b": 8.777, "c": 6.542, "beta": 118.98}, "sites": [["Au", "4e", 0, 0.1775, 0.25], ["Au", "8f", 0.1391, 0.3523, 0.0494], ["Sn", "8f", 0.1707, 0.0367, 0.0832], ["Si", "4e", 0, 0.4567, 0.25]], "relaxed_in": "r²SCAN", "starting_structure": "a calculated one from the Alexandria database"}, "values": {"unscreened_plasma_energy_of_free_electrons_eV": 4.63, "least_unscreened_plasma_energy_over_polarisations_eV": 4.08, "polarisation_of_plasmon_and_onset": "in the direction in which the crystal conducts best", "lowest_plasmon_eV": 11.79, "interband_onset_eV": null, "reflectance_percent": {"450 nm": 57, "550 nm": 62, "633 nm": 64, "650 nm": 64}, "permittivity_at_633_nm": {"ε1": -9.7, "ε2": 25}, "dip_in_reflectance": {"wavelength_nm": 400, "reflectance_percent": 53}, "interband_ε2": {"0.5 eV": 75, "0.75 eV": 40, "1 eV": 31, "1.25 eV": 30, "1.5 eV": 34, "2 eV": 24, "3 eV": 11, "5 eV": 5.2}, "plasmonic_quality_−ε1/ε2_at_633_nm": 0.39, "colour_CIELAB": {"L*": 83, "a*": -1, "b*": 5, "C*": 5}, "sunlight_absorbed_by_an_opaque_piece_percent": 35, "daylight_through_a_10_nm_film_percent": 20, "width_of_hyperbolic_range_eV": 0.0, "absorption_of_a_small_sphere_in_water_um2_per_um3": {"400 to 700 nm": 16, "700 to 1350 nm": 4.7}, "mean_interband_ε2_from_800_to_2500_nm": 38}, "ground_state": {"method": "r²SCAN", "program": "dft", "energy_above_hull_meV_per_atom": 84, "magnetic_order": "none"}, "notes_on_the_results": {"notes": ["The free electrons' plasma energy is 4.63 eV (5.0 along c, 4.8 perpendicular to the bc plane and 4.1 along b). The plasmon is given for light polarised in the direction in which the crystal conducts best. With the transitions between bands, the lowest plasmon lies at 11.79 eV, where that polarisation's ε₁ rises through zero and ε₂, with the free electrons' part, is 1.3.", "For light polarised in the direction in which the crystal conducts best, the ε₂ of the transitions between bands is already over 1 at 0.3 eV, the lowest energy that is looked at, so no onset is given. A clear window, in which it stays under 1 just above the plasmon, is looked for only where the plasmon lies under 5 eV.", "At 633 nm, by axis, ε is −20 + 36i at 24° from a, −5.6 + 14i at 53° from c and −3.0 + 25i along b. Depending on the polarisation, the reflectance runs from 57 to 74%, a contrast of 16 points by the unrounded values.", "The absorption of a small sphere of it in water has no strong, clear peak between 0.5 and 5 eV, but rises to 104 μm² per μm³ by 5 eV. The sphere's plasmon needs ε₁ near −3.5 and a small ε₂.", "From 0.97 eV to 1.70 eV, ε₁ is negative for one polarisation and positive for another, and that is the widest of several such stretches. But to count as hyperbolic it has to be larger in size than ε₂ in both, and no such range is 0.05 eV wide. Within that stretch it comes nearest at 1.36 eV, where ε is −12 + 17i at 59° from a and 8.1 + 29i along b."]}, "run_times": {"this_property": ["r²SCAN single point with independent-particle optics (12 atoms, 252 k-points, 168 bands, k·p interpolation between the k-points): 82 s on 16 vCPUs (Intel Xeon)."]}}